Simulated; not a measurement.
{"formula": "CsZnGaAs2", "space_group": "C2/m", "property": "refractive index and optical absorption", "method": {"name": "r²SCAN+rVV10 by independent particles, moved to HSE06's gap, without excitons, local fields, phonons or spin–orbit coupling", "program": "dft", "known_error": "In our tests on 54 crystals with direct gaps over 1.2 eV, it missed the refractive index measured below the gap by 3% on average, while Abbe numbers were about a quarter too high, and absorption near the edge was often only half the measured."}, "notes": ["Coordinates of k are in the reciprocal axes of the conventional cell."], "caution": "Some of these results are doubtful; see the notes after them.", "values": {"refractive_index_at_long_wavelengths": 2.98, "electronic_permittivity": 8.88, "refractive_index_at_589_nm": 3.45, "refractive_index_at_589_nm_by_polarisation": {"nearly perpendicular to the ab plane": 3.18, "along b": 3.34, "at 4° from a": 3.79}, "birefringence_at_long_wavelengths": 0.284, "birefringence_at_589_nm": 0.615, "abbe_number": null, "onset_of_direct_absorption_at_1_per_μm_eV": 1.22, "onset_above_band_gap_eV": 0.26, "onset_of_direct_absorption_at_10_per_μm_eV": 2.41, "direct_absorption_at_589_nm_per_μm": 5.4, "efficiency_of_an_ideal_solar_cell_0.5_μm_thick_by_direct_absorption_percent": 23.7}, "structure": {"cell": {"a": 13.335, "b": 4.103, "c": 10.227, "beta": 98.3}, "sites": [["Cs", "4i", 0.1518, 0, 0.1574], ["Zn", "4i", 0.1775, 0, 0.5692], ["Ga", "4i", 0.4496, 0, 0.3309], ["As", "4i", 0.1169, 0, 0.7914], ["As", "4i", 0.3725, 0, 0.5587]], "relaxed_in": "r²SCAN+rVV10", "starting_structure": "a calculated one from the Alexandria database"}, "ground_state": {"method": "r²SCAN+rVV10", "program": "dft", "energy_above_hull_meV_per_atom": 54, "magnetic_order": "none"}, "notes_on_the_results": {"notes": ["Every transition is moved up by 0.39 eV, which makes the least direct gap 1.09 eV, as in HSE06. The band gap in HSE06 is 0.96 eV, and without phonons nothing is absorbed between the two.", "The transition across r²SCAN+rVV10's least direct gap, at a point near k = (0.67, 0, 0.28), is weak: its Kane energy 2|p|²/m is 0.13 eV, as a mean over polarisations. The first transition at that point whose mean Kane energy is 1 eV or more lies 1.28 eV higher.", "Some polarisation reaches 1 per μm at 1.12 eV, and at 1.77 eV all of them do, a spread of 0.64 eV. The first polarisation lies along b and the last along c, 90° apart.", "Up to 8 eV, the mean ε₂, smoothed by 0.1 eV, has a peak of 14 at 4.4 eV.", "Light of 589 nm lies above the direct gap, so the index there is the real part of a complex one, which we haven't tested and which can change fast with the wavelength. The mean index rises by 0.1973 from 656 to 486 nm, for an Abbe number of 12.4, which doesn't count, since the crystal absorbs at or near those wavelengths.", "Sunlight (AM1.5G) offers 50.6 mA/cm² above the band gap of 0.96 eV, of which a film 500 nm thick on a mirror, with no reflection at its front, absorbs 38.9 by direct transitions. With only the radiative loss of a perfect absorber with that gap, a film's efficiency would be 23.7%.", "The onsets share the error of HSE06's gap. In our tests on 27 semiconductors to which it gave under 1 eV, HSE06 missed the measured gap by 0.2 eV on average.", "The remaining notes are on the crystal's structure and ground state.", "The crystal lies 54 meV per atom above another structure of this formula, one from our own calculations in space group P2_1/c.", "At its size, the gap in r²SCAN+rVV10 is typically 20 to 40% too narrow, by our tests, and can be under half the real one."]}, "run_times": {"this_property": ["HSE06 single point with band energies (10 atoms, 60 k-points, bands at 4 k-points): 27 s on 16 vCPUs (Intel Xeon).", "r²SCAN+rVV10 single point with independent-particle optics (10 atoms, 120 k-points, 60-point k-mesh for the optics, 114 bands, k·p interpolation between the k-points): 97 s on 4 vCPUs (Intel Xeon).", "r²SCAN+rVV10 single point with independent-particle optics (10 atoms, 120 k-points, 1 k-point for the optics, 16 empty bands): 73 s on 4 vCPUs (Intel Xeon).", "Together these used 19 vCPU-minutes."]}}